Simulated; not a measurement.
{"formula": "K2CrI4", "space_group": "I4/mmm", "property": "magnetic ground state among collinear orders", "method": {"name": "r²SCAN+U+rVV10 (U = 1 eV on Cr)", "program": "dft", "known_error": "On oxides and halides with a U in our tests, it told rightly whether a magnet has a net moment or is an antiferromagnet in 158 of 184, missed measured ordered moments by 0.3 μB on average, and gave an order to 10 of 11 that really have none. Its competing phases and elements may have used any of our builds. Put on one zero, their energies agreed within 0.13 meV per atom in nine of ten, but about one magnetic run in fifty ended in another state."}, "notes": ["The moments are spins alone, and a site's is that within a sphere whose radius is about 0.4 of its atom's shortest bond.", "A label such as I1 counts that element's sites, in the structure's order.", "The values with spin–orbit coupling rest on a further run, with no atom moved and the spins started along c. All the others leave it out.", "The polarisation is averaged over about 0.1 eV."], "caution": "Some of these results are doubtful; see the notes after them.", "values": {"magnetic_order": "ferromagnetic", "kind_of_order_is_decided_in_this_method": false, "net_moment_μB_per_formula_unit": 4.0, "magnetisation_T": 0.17, "site_moments_μB": {"Cr": 3.82, "I1": -0.03, "I2": -0.04}, "spin_polarisation_at_fermi_level_percent": 100, "whole_band_gap_of_the_insulating_spin_eV": 3.96, "with_spin_orbit": {"sizes_of_spin_moments_μB": {"Cr": 3.82}, "net_spin_moment_μB_per_formula_unit": 4.01}, "without_it_on_the_same_k_points": {"sizes_of_spin_moments_μB": {"Cr": 3.81}, "net_spin_moment_μB_per_formula_unit": 4.0}, "list_of_orders": [{"order": "spins opposed in none of the Cr–Cr pairs at 5.69 Å and all at 9.47 Å", "energy_meV_per_magnetic_atom": -0.1}, {"order": "parallel spins", "energy_meV_per_magnetic_atom": 0}, {"order": "spins opposed in none of the Cr–Cr pairs at 5.69 Å and half at 9.47 Å", "energy_meV_per_magnetic_atom": 0.9}, {"order": "spins opposed in 1/4 of the Cr–Cr pairs at 5.69 Å and 1/4 at 9.47 Å", "energy_meV_per_magnetic_atom": 45}, {"order": "spins opposed in all of the Cr–Cr pairs at 5.69 Å and half at 9.47 Å", "energy_meV_per_magnetic_atom": 187}]}, "structure": {"cell": {"a": 5.689, "c": 17.152}, "sites": [["K", "4e", 0, 0, 0.3653], ["Cr", "2a", 0, 0, 0], ["I", "4c", 0, 0.5, 0], ["I", "4e", 0, 0, 0.1642]], "relaxed_in": "r²SCAN+U+rVV10 (U = 1 eV on Cr)", "starting_structure": "a calculated one from the Alexandria database"}, "ground_state": {"method": "r²SCAN+U+rVV10", "program": "dft", "energy_above_hull_meV_per_atom": 59}, "notes_on_the_results": {"notes": ["By their coarse meshes of k-points, the list's energies can be several meV off.", "The magnetic order is undecided, since the lowest states are too close to rank with confidence. One of them has opposed spins and no net moment, and the values are for another. The pairs that I bridges at over 140° are Cr–I–Cr at 5.69 Å (180°).", "This is the lowest state found from six collinear starts. The list's distances and energies, per Cr, are from rougher runs with fewer k-points, on the structure relaxed from parallel spins. With the full k-points, and relaxed only where that promised a gain, the best other state lies 0.1 meV per Cr higher. The list leaves out further states, from +156 up.", "The Cr ions lie on a symmetry axis and, by a rough count from the net moment, may have their d level partly filled, and no run started from a Jahn–Teller distortion that alternates from ion to ion. So r²SCAN+U+rVV10 could have missed a gap that needs such a distortion, or an order of the orbitals or charges.", "The electrons with a U may settle in several states, and this is the lowest that a search found in this cell.", "It is a half-metal, with its gap in the minority spin.", "The crystal comes out as a metal with its U, which suits insulators: a U favours moments, and an order of charges or orbitals that would open a gap can be missed."]}}